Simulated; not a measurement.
{"molecule": "PtMe2(cod)", "what": "How (1,5-cyclooctadiene)dimethylplatinum ionises, takes up an electron and breaks into ions, in the gas", "formula": "C10H18Pt", "ligands": {"Me": "methyl", "cod": "1,5-cyclooctadiene"}, "about": "Each species is calculated as one molecule in vacuum, in its lowest form found. Molecules are chosen to fill series, and some have never been made.", "series": ["The ions of PtMeₙ(cod), in the gas", "Ions by the loss of cod from PtMeₙ(cod), in the gas"], "method": {"program": "PySCF 2.15.1, with density fitting. Our own code converges most of its orbitals, by direct minimisation, moves the atoms, and does some of its sums in a faster order.", "structures": "Relaxed in ωB97X-D3(BJ) and def2-TZVP (def2-SVP on C and H past 12 atoms), with core potentials beyond Kr, and with diffuse s and p functions for an anion. Differences of its forces gave the harmonic vibrations. Hirshfeld's charges and spins rest on spherical, spin-restricted Hartree–Fock atoms in their ground configurations, with fractional fillings.", "search": "A neutral's shapes, conformers and spins were searched with the learned potential OrbMol-v2, and then with DFT. Each ion was relaxed in its likely spins, first in def2-SVP, from the neutral's structure, from forms that the potential proposed and, with up to 8 atoms, from stretched and bent ones. It's the lowest form that any start reached, even if its bonds changed. Other isomers weren't searched for, and may lie lower.", "energies": "Differences of single points on those structures, with all electrons and scalar relativity (X2C), in x2c-TZVPPall with diffuse s, p and d functions (on H, x2c-TZVPall with a diffuse s). Each electronic state is the lowest found in ωB97X-D3(BJ), and the other methods start from it. Open shells are unrestricted, and so is a singlet where that was found to lower it. The main method is ωB97M-V, whose VV10 term is added after convergence, and B2GP-PLYP is a double hybrid. Each species has the spin that is lowest in ωB97M-V, unless all three other functionals put another lower. PBE0, and r²SCAN more so, tend to spread a hole or an extra electron too widely, which makes such ions too stable. An anion counts only if it holds its electron, in ωB97M-V and at its own structure, since the energy of one that doesn't depends on the basis.", "shared_terms": "Every method's value includes the same spin–orbit shift, from two-component X2C with Boettger's screening, in a split-valence basis, with 30% exact and 70% non-collinear Slater exchange, whose spin part is scaled where a transition metal's spin would otherwise change. In tests that scaling itself lowered a state by up to 0.14 eV (2% of an ionisation energy), and which states had it isn't recorded. The shift can also miss much of a degenerate level's lowering, which matters most in small radicals of heavy metals. Adiabatic values and thresholds are for 0 K, with the same unscaled zero-point energies. Vertical ones have none. An affinity is positive where the anion lies below the neutral.", "neutrals_whose_search_was_refined_in_PBE0-D3(BJ)_in_dft": ["PtMe2(cod)", "PtMe(cod)", "CH3", "PtMe2", "cod"]}, "checks_against_measurements": ["On 24 measured vertical ionisation energies of transition metals' compounds (d⁰ and d¹⁰ halides and oxides, metallocenes and two carbonyls), ωB97M-V is off by a mean of 0.22 eV (2.3%), which passes the limit of 5% that was set beforehand, as do its trends. It had no case like this one, so this counts as unchecked.", "On 23 measured adiabatic ionisation energies of transition metals' compounds (small oxides, carbonyls, Cp compounds and three monofluorides), ωB97M-V is off by a mean of 0.22 eV (2.9%), which passes the limit of 5% that was set beforehand, as do its trends. It had no case like this one, so this counts as unchecked.", "On 36 measured adiabatic electron affinities of transition metals' compounds (mostly oxides and carbonyls, with only two halides), ωB97M-V is off by a mean of 0.20 eV (9.8%), which passes the limit of 12% that was set beforehand, as do its trends. It had no case like this one, so this counts as unchecked.", "On 14 measured vertical detachment energies (two thirds of them of metal halides' closed-shell anions), ωB97M-V is off by a mean of 0.13 eV (2.7%), but that is too few to judge. It gave no value for 1 more. Its mean signed error is -2.0%, and its largest is 0.22 eV. Its differences between related molecules are 17% off, and 5 of the 5 that are clearly not zero have the right sign. The other methods' mean errors are PBE0-D3(BJ) 11.1% on 14, r²SCAN-D4 15.0% on 14, B2GP-PLYP-D3(BJ) 5.4% on 14, CCSD(T) 1.2% on 14.", "On 16 measured thresholds of dissociative ionisation (of halomethanes, three hydrides and three carbonyls), ωB97M-V is off by a mean of 0.25 eV (2.1%), which passes the limit of 3% that was set beforehand, as do its trends. It had no case like this one, so this counts as unchecked.", "Vertical affinities and the other thresholds have no check of their own."], "check_of_the_search": "120 of these molecules, of up to 25 atoms, were drawn at random and calculated again from other starts, with twice the search. Of 63 main-group ones, 59 kept their ionisation energies and adiabatic affinity within 0.05 eV (about 0.5% of an ionisation energy), and in 1 a value changed by over 0.2 eV or only one search found the ion. Of 57 with a transition metal, 54 kept their ionisation energies and adiabatic affinity within 0.05 eV (about 0.5% of an ionisation energy), and in none a value changed by over 0.2 eV or only one search found the ion.", "check_in_a_second_code": "Psi4 1.11 repeated ωB97M-V's single points for 56 small molecules drawn at random, from its own first guess and with no search for the electronic state. Of 99 adiabatic ionisation energies and affinities, 88 agree within 0.02 eV (about 0.2% of an ionisation energy, or 1% of an affinity), and 9 differ by over 0.1 eV. In 8 of those Psi4's total energies are the higher, as they would be if it stopped in a higher state. The median difference is 0.3 meV. ", "doubts": ["Some of these results are doubtful; see the notes after them."], "ionisation": {"vertical_ionisation_energy": {"eV": {"ωB97M-V": 7.82, "PBE0-D3(BJ)": 7.72, "r²SCAN-D4": 7.63, "B2GP-PLYP-D3(BJ)": 7.98}, "agreement": "They agree on its sign, and span 0.35 eV (4% of ωB97M-V's).", "of_which_eV": {"spin–orbit": -0.07}}, "adiabatic_ionisation_energy": {"eV": {"ωB97M-V": 7.6, "PBE0-D3(BJ)": 7.51, "r²SCAN-D4": 7.43, "B2GP-PLYP-D3(BJ)": 7.67}, "agreement": "They agree on its sign, and span 0.24 eV (3% of ωB97M-V's).", "of_which_eV": {"zero-point": -0.02, "spin–orbit": -0.02}}, "the_ion's_relaxation_from_the_neutral's_structure_in_ωB97M-V_eV": -0.24, "the_orbital_that_is_emptied_in_ωB97M-V": {"percent_on": {"C 2p": 45, "Pt 5d": 38, "Pt 6s": 11}, "rms_radius_Å": 1.8, "without_that_electron_it_is_a": "doublet"}}, "attachment": {"adiabatic_electron_affinity": {"eV": {"ωB97M-V": -0.19, "PBE0-D3(BJ)": -0.15, "r²SCAN-D4": -0.1, "B2GP-PLYP-D3(BJ)": -0.18}, "agreement": "They agree on its sign, and span 0.09 eV (47% of ωB97M-V's).", "of_which_eV": {"zero-point": 0.16, "spin–orbit": 0.01}}, "anion's_vertical_detachment_energy": {"eV": {"ωB97M-V": 0.15, "PBE0-D3(BJ)": 0.16, "r²SCAN-D4": 0.18, "B2GP-PLYP-D3(BJ)": 0.12}, "agreement": "They agree on its sign, and span 0.06 eV (40% of ωB97M-V's).", "of_which_eV": {"spin–orbit": 0.01}}, "the_extra_electron's_orbital_in_the_relaxed_anion_in_ωB97M-V": {"percent_on": {"C 2p": 60, "Pt 5d": 16, "H 1s": 9, "beyond the free atoms' filled and partly filled shells": 12}, "rms_radius_Å": 2.4, "without_that_electron_it_is_a": "singlet"}, "notes": ["At the neutral's structure, PtMe2(cod)⁻ isn't bound in these calculations, so no vertical affinity is given.", "In ωB97M-V the anion lies above the neutral and a free electron, so it's at best metastable.", "With its dipole of 4.0 D in ωB97M-V, the neutral may hold an electron very weakly at its own structure, farther out than these bases reach."]}, "breaking": {"a_threshold_is": "The least energy that an electron has to bring, for two parts at rest in their lowest forms. An ion can appear later than that, since no barrier or rate of breaking is calculated, and attachment happens only at the molecule's resonances, which aren't calculated either. A negative threshold means that the step gives out energy. To break a bond into neutrals or an ion pair, an electron usually has to excite the molecule first, which can take several eV more than the energy given. Only the breaks that are listed were calculated, and another, such as one within a ligand or the loss of H2 or HX, may need less.", "breaks": [{"parts": [{"species": "PtMe(cod)", "name": "(1,5-cyclooctadiene)(methyl)platinum", "spins": {"PtMe(cod)": "doublet", "PtMe(cod)⁺": "singlet", "PtMe(cod)⁻": "singlet"}, "in_ωB97M-V_eV": {"adiabatic ionisation energy": 5.91, "adiabatic electron affinity, to PtMe(cod)⁻ (rearranged)": 1.18}, "notes": ["PtMe(cod)⁻ has 2 stretched or broken Pt–C bonds (3.23, 3.50 Å).", "In the search's def2-SVP, the lowest form with the neutral's bonds is a triplet 1.6 eV higher, which may not be a minimum."]}, {"species": "CH3", "name": "methyl radical", "spins": {"CH3": "doublet", "CH3⁺": "singlet", "CH3⁻": "singlet"}, "in_ωB97M-V_eV": {"adiabatic ionisation energy": 9.74, "adiabatic electron affinity": 0.05}}], "thresholds": [{"bond dissociation energy at 0 K": "PtMe2(cod) → PtMe(cod) + CH3", "eV": {"ωB97M-V": 3.05, "PBE0-D3(BJ)": 2.99, "r²SCAN-D4": 2.87, "B2GP-PLYP-D3(BJ)": 3.08}, "agreement": "They agree on its sign, and span 0.21 eV (7% of ωB97M-V's).", "of_which_eV": {"zero-point": -0.25, "spin–orbit": 0.01}}, {"dissociative ionisation": "e⁻ + PtMe2(cod) → PtMe(cod)⁺ + CH3 + 2 e⁻", "eV": {"ωB97M-V": 8.96, "PBE0-D3(BJ)": 8.84, "r²SCAN-D4": 8.79, "B2GP-PLYP-D3(BJ)": 8.92}, "agreement": "They agree on its sign, and span 0.17 eV (2% of ωB97M-V's).", "of_which_eV": {"zero-point": -0.19, "spin–orbit": 0.01}, "dissociation_energy_of_PtMe2(cod)⁺_into_these_in_ωB97M-V_eV": 1.36}, {"dissociative ionisation": "e⁻ + PtMe2(cod) → PtMe(cod) + CH3⁺ + 2 e⁻", "eV": {"ωB97M-V": 12.78, "PBE0-D3(BJ)": 12.98, "r²SCAN-D4": 13.02, "B2GP-PLYP-D3(BJ)": 12.85}, "agreement": "They agree on its sign, and span 0.24 eV (2% of ωB97M-V's).", "of_which_eV": {"zero-point": -0.21, "spin–orbit": 0.01}, "dissociation_energy_of_PtMe2(cod)⁺_into_these_in_ωB97M-V_eV": 5.18}, {"dissociative attachment": "e⁻ + PtMe2(cod) → PtMe(cod)⁻ (rearranged) + CH3", "eV": {"ωB97M-V": 1.87, "PBE0-D3(BJ)": 1.85, "r²SCAN-D4": 1.77, "B2GP-PLYP-D3(BJ)": 1.75}, "agreement": "They agree on its sign, and span 0.12 eV (6% of ωB97M-V's).", "of_which_eV": {"zero-point": -0.34, "spin–orbit": 0.08}, "dissociation_energy_of_PtMe2(cod)⁻_into_these_in_ωB97M-V_eV": 1.67}, {"dissociative attachment": "e⁻ + PtMe2(cod) → PtMe(cod) + CH3⁻", "eV": {"ωB97M-V": 2.99, "PBE0-D3(BJ)": 3.06, "r²SCAN-D4": 3.0, "B2GP-PLYP-D3(BJ)": 3.12}, "agreement": "They agree on its sign, and span 0.13 eV (4% of ωB97M-V's).", "of_which_eV": {"zero-point": -0.28, "spin–orbit": 0.01}, "dissociation_energy_of_PtMe2(cod)⁻_into_these_in_ωB97M-V_eV": 2.8}, {"ion pair": "e⁻ + PtMe2(cod) → PtMe(cod)⁺ + CH3⁻ + e⁻", "eV": {"ωB97M-V": 8.91, "PBE0-D3(BJ)": 8.91, "r²SCAN-D4": 8.92, "B2GP-PLYP-D3(BJ)": 8.97}, "agreement": "They agree on its sign, and span 0.06 eV (1% of ωB97M-V's).", "of_which_eV": {"zero-point": -0.22, "spin–orbit": 0.01}}]}, {"parts": [{"species": "PtMe2", "name": "dimethylplatinum", "spins": {"PtMe2": "singlet", "PtMe2⁺": "doublet", "PtMe2⁻": "doublet"}, "in_ωB97M-V_eV": {"adiabatic ionisation energy": 8.29, "adiabatic electron affinity": 0.95}}, {"species": "cod", "name": "1,5-cyclooctadiene", "spins": {"cod": "singlet", "cod⁺": "doublet"}, "in_ωB97M-V_eV": {"adiabatic ionisation energy": 8.54}, "notes": ["No form of cod⁻ was found that holds its electron and lies less than 1 eV above cod, in ωB97X-D3(BJ) and without zero-point energy."]}], "thresholds": [{"bond dissociation energy at 0 K": "PtMe2(cod) → PtMe2 + cod", "eV": {"ωB97M-V": 2.54, "PBE0-D3(BJ)": 2.58, "r²SCAN-D4": 2.63, "B2GP-PLYP-D3(BJ)": 2.69}, "agreement": "They agree on its sign, and span 0.15 eV (6% of ωB97M-V's).", "of_which_eV": {"zero-point": -0.11, "spin–orbit": 0.11}}, {"dissociative ionisation": "e⁻ + PtMe2(cod) → PtMe2⁺ + cod + 2 e⁻", "eV": {"ωB97M-V": 10.84, "PBE0-D3(BJ)": 10.89, "r²SCAN-D4": 10.98, "B2GP-PLYP-D3(BJ)": 11.11}, "agreement": "They agree on its sign, and span 0.27 eV (2% of ωB97M-V's).", "of_which_eV": {"zero-point": -0.1, "spin–orbit": -0.09}, "dissociation_energy_of_PtMe2(cod)⁺_into_these_in_ωB97M-V_eV": 3.23}, {"dissociative ionisation": "e⁻ + PtMe2(cod) → PtMe2 + cod⁺ + 2 e⁻", "eV": {"ωB97M-V": 11.08, "PBE0-D3(BJ)": 10.92, "r²SCAN-D4": 10.88, "B2GP-PLYP-D3(BJ)": 11.21}, "agreement": "They agree on its sign, and span 0.33 eV (3% of ωB97M-V's).", "of_which_eV": {"zero-point": -0.17, "spin–orbit": 0.11}, "dissociation_energy_of_PtMe2(cod)⁺_into_these_in_ωB97M-V_eV": 3.48}, {"dissociative attachment": "e⁻ + PtMe2(cod) → PtMe2⁻ + cod", "eV": {"ωB97M-V": 1.59, "PBE0-D3(BJ)": 1.72, "r²SCAN-D4": 1.77, "B2GP-PLYP-D3(BJ)": 1.91}, "agreement": "They agree on its sign, and span 0.32 eV (20% of ωB97M-V's).", "of_which_eV": {"zero-point": -0.21, "spin–orbit": 0.06}, "dissociation_energy_of_PtMe2(cod)⁻_into_these_in_ωB97M-V_eV": 1.4}, {"ion pair": "e⁻ + PtMe2(cod) → PtMe2⁻ + cod⁺ + e⁻", "eV": {"ωB97M-V": 10.13, "PBE0-D3(BJ)": 10.06, "r²SCAN-D4": 10.02, "B2GP-PLYP-D3(BJ)": 10.43}, "agreement": "They agree on its sign, and span 0.41 eV (4% of ωB97M-V's).", "of_which_eV": {"zero-point": -0.27, "spin–orbit": 0.06}}]}], "notes": ["In ωB97M-V the lowest dissociative ionisation here is e⁻ + PtMe2(cod) → PtMe(cod)⁺ + CH3 + 2 e⁻, at 8.96 eV. It's the lowest in the other methods too.", "In ωB97M-V the lowest dissociative attachment here is e⁻ + PtMe2(cod) → PtMe2⁻ + cod, at 1.59 eV. Another is lower in B2GP-PLYP-D3(BJ)."]}, "structures": [{"species": "PtMe2(cod)", "spin": "singlet", "in_ωB97X-D3(BJ)": {"parts": [{"part": "Pt", "count": 1, "Hirshfeld_charge_e": 0.36}, {"part": "Me", "count": 2, "distances_Å": {"Pt–C": 2.058}, "Hirshfeld_charge_e": -0.2}, {"part": "cod", "count": 1, "distances_Å": {"Pt–C": [2.21, 2.21, 2.234, 2.234]}, "Hirshfeld_charge_e": 0.05}], "angles_degrees": {"C–Pt–C": [86], "C–Pt–cod": [137]}, "zero_point_energy_eV": 7.038, "atoms_Å": "Pt 0.000 0.000 0.000; C 1.462 0.281 -1.421; H 2.068 1.162 -1.146; H 2.145 -0.583 -1.506; H 1.037 0.481 -2.418; C -0.979 1.579 -0.885; H -0.290 2.396 -1.154; H -1.777 1.998 -0.247; H -1.447 1.231 -1.823; C -0.377 -0.505 3.049; C 1.119 -0.675 2.721; C 1.395 -1.117 1.299; C 0.669 -2.052 0.576; C -0.497 -2.860 1.125; C -1.867 -2.209 0.858; C -1.867 -0.698 0.954; C -1.185 0.062 1.892; H -0.473 0.175 3.910; H -0.817 -1.459 3.374; H 1.626 0.292 2.862; H 1.589 -1.377 3.434; H 2.386 -0.849 0.918; H 1.127 -2.433 -0.342; H -0.350 -3.035 2.201; H -0.483 -3.856 0.658; H -2.629 -2.632 1.539; H -2.191 -2.468 -0.162; H -2.658 -0.200 0.384; H -1.468 1.116 1.976"}}, {"species": "PtMe2(cod)⁺", "spin": "doublet", "⟨S²⟩_in_ωB97M-V": 0.76, "starts_relaxed": {"by the learned potential": 26, "by DFT": 3}, "in_ωB97X-D3(BJ)": {"parts": [{"part": "Pt", "count": 1, "Hirshfeld_charge_e": 0.52, "Hirshfeld_spin": 0.45}, {"part": "Me", "count": 2, "distances_Å": {"Pt–C": 2.04}, "Hirshfeld_charge_e": 0.0, "Hirshfeld_spin": 0.22}, {"part": "cod", "count": 1, "distances_Å": {"Pt–C": [2.262, 2.264, 2.295, 2.296]}, "Hirshfeld_charge_e": 0.48, "Hirshfeld_spin": 0.11}], "angles_degrees": {"C–Pt–C": [97], "C–Pt–cod": [131]}, "zero_point_energy_eV": 7.014, "atoms_Å": "Pt 0.000 0.000 0.000; C 1.514 0.097 -1.363; H 2.001 1.070 -1.181; H 2.261 -0.707 -1.321; H 0.998 0.076 -2.338; C -1.081 1.580 -0.703; H -0.356 2.411 -0.727; H -1.961 1.872 -0.114; H -1.392 1.282 -1.719; C -0.403 -0.551 3.094; C 1.093 -0.707 2.768; C 1.390 -1.160 1.358; C 0.676 -2.102 0.628; C -0.494 -2.907 1.163; C -1.864 -2.261 0.886; C -1.887 -0.754 0.998; C -1.220 0.011 1.945; H -0.504 0.130 3.951; H -0.840 -1.506 3.415; H 1.604 0.256 2.921; H 1.565 -1.413 3.474; H 2.383 -0.889 0.984; H 1.147 -2.479 -0.286; H -0.349 -3.084 2.237; H -0.474 -3.898 0.688; H -2.626 -2.679 1.567; H -2.194 -2.523 -0.130; H -2.683 -0.261 0.430; H -1.515 1.063 2.028"}}, {"species": "PtMe2(cod)⁻", "spin": "doublet", "⟨S²⟩_in_ωB97M-V": 0.76, "starts_relaxed": {"by the learned potential": 22, "by DFT": 2}, "in_ωB97X-D3(BJ)": {"parts": [{"part": "Pt", "count": 1, "Hirshfeld_charge_e": 0.34, "Hirshfeld_spin": 0.3}, {"part": "Me", "count": 2, "distances_Å": {"Pt–C": 2.1}, "Hirshfeld_charge_e": -0.33, "Hirshfeld_spin": 0.05}, {"part": "cod", "count": 1, "distances_Å": {"Pt–C": [2.148, 2.148, 2.185, 2.186]}, "Hirshfeld_charge_e": -0.69, "Hirshfeld_spin": 0.6}], "angles_degrees": {"C–Pt–C": [86], "C–Pt–cod": [137]}, "zero_point_energy_eV": 6.874, "atoms_Å": "Pt 0.000 0.000 0.000; C 1.308 0.098 -1.640; H 1.847 1.064 -1.653; H 2.072 -0.705 -1.629; H 0.768 0.024 -2.604; C -0.823 1.790 -0.725; H -0.090 2.620 -0.705; H -1.710 2.121 -0.148; H -1.142 1.675 -1.779; C -0.457 -0.472 3.024; C 1.055 -0.666 2.794; C 1.407 -0.986 1.351; C 0.702 -1.951 0.559; C -0.397 -2.850 1.132; C -1.814 -2.289 0.903; C -1.859 -0.771 0.851; C -1.184 0.074 1.791; H -0.604 0.227 3.867; H -0.923 -1.418 3.350; H 1.574 0.270 3.058; H 1.447 -1.443 3.490; H 2.446 -0.769 1.071; H 1.267 -2.394 -0.270; H -0.221 -3.025 2.208; H -0.327 -3.848 0.663; H -2.511 -2.691 1.675; H -2.187 -2.661 -0.066; H -2.735 -0.354 0.338; H -1.602 1.080 1.917"}}], "notes_on_the_results": {"doubts": ["PtMe2(cod)⁻ holds its electron so weakly that more diffuse functions might bind it markedly more."]}, "run_times": ["ωB97X-D3(BJ) relaxations of a neutral species, with its vibrations, and its single points in four functionals and with spin–orbit coupling, and its ions at that structure, its Hartree–Fock orbitals and its dipole in small fields, in PySCF, 2 runs (25 to 29 atoms): 1,612 to 1,625 s each on 16 vCPUs (AMD EPYC, Intel Xeon).", "search over the ions' shapes, conformers and spins, with the learned potential OrbMol-v2, 5 runs (4 to 29 atoms): 24 to 261 s each on 4 vCPUs (AMD EPYC, Intel Xeon).", "ωB97X-D3(BJ) relaxations of a cation, with its vibrations, and its single points in four functionals and with spin–orbit coupling, in PySCF, 2 runs (25 to 29 atoms): 1,072 to 2,557 s each on 16 vCPUs (AMD EPYC, Intel Xeon).", "ωB97X-D3(BJ) relaxations of an anion, with its vibrations, and its single points in four functionals and with spin–orbit coupling, in PySCF, 2 runs (25 to 29 atoms): 1,400 to 2,161 s each on 16 vCPUs (AMD EPYC, Intel Xeon).", "ωB97X-D3(BJ) relaxations of a neutral species, with its vibrations, and its single points in four functionals and with spin–orbit coupling, and its ions at that structure, its Hartree–Fock orbitals and its dipole in small fields, in PySCF, 2 runs (4 to 9 atoms): 35 to 595 s each on 4 vCPUs (AMD EPYC).", "ωB97X-D3(BJ) relaxations of a cation, with its vibrations, and its single points in four functionals and with spin–orbit coupling, in PySCF, 2 runs (4 to 9 atoms): 17 to 575 s each on 4 vCPUs (AMD EPYC, Intel Xeon).", "ωB97X-D3(BJ) relaxations of an anion, with its vibrations, and its single points in four functionals and with spin–orbit coupling, in PySCF, 2 runs (4 to 9 atoms): 29 to 657 s each on 4 vCPUs (AMD EPYC).", "ωB97X-D3(BJ) relaxations of a neutral species, with its vibrations, and its single points in four functionals and with spin–orbit coupling, and its ions at that structure, its Hartree–Fock orbitals and its dipole in small fields, in PySCF (20 atoms): 596 s on 8 vCPUs (AMD EPYC).", "ωB97X-D3(BJ) relaxations of a cation, with its vibrations, and its single points in four functionals and with spin–orbit coupling, in PySCF (20 atoms): 1,053 s on 8 vCPUs (AMD EPYC).", "ωB97X-D3(BJ) relaxations of an anion, in PySCF (20 atoms): 167 s on 8 vCPUs (AMD EPYC)."]}